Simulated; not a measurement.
{"formula": "Sr3Pd7In2", "space_group": "R-3m", "property": "plasma frequency and Fermi velocity", "method": {"name": "r²SCAN", "program": "The DFT code and BoltzTraP2 26.3.1", "known_error": "In our tests on 28 metals, its plasma frequencies missed the measured ones by 13% in the median and were mostly too high, most of all in the magnets Fe and FeSn, at 1.7 and 2.6 times the measured."}, "notes": ["BoltzTraP2 interpolated the bands from 1794 irreducible k-points. The sums over the Fermi surface are at 300 K, without spin–orbit coupling. The plasma frequency is Drude's, unscreened. All electrons are taken to have one mean free path λ, which isn't calculated. Correlations that make electrons heavier are left out."], "values": {"plasma_frequency_eV": 3.52, "rms_fermi_velocity_1e5_m_per_s": 4.96, "resistivity_times_mean_free_path_1e-16_ohm_m2": 20.9, "lowest_plasma_frequency_eV": 2.9, "highest_plasma_frequency_eV": 4.5, "resistivity_times_mean_free_path_along_best_axis_1e-16_ohm_m2": 13.6, "resistivity_times_mean_free_path_along_worst_axis_1e-16_ohm_m2": 28.5}, "structure": {"cell": {"a": 5.744, "c": 26.147}, "sites": [["Sr", "3a", 0, 0, 0], ["Sr", "6c", 0, 0, 0.1401], ["Pd", "3b", 0, 0, 0.5], ["Pd", "18h", 0.1657, 0.8343, 0.4153], ["In", "6c", 0, 0, 0.3325]], "relaxed_in": "r²SCAN", "starting_structure": "a calculated one from the Alexandria database"}, "ground_state": {"method": "r²SCAN", "program": "dft", "energy_above_hull_meV_per_atom": 31, "magnetic_order": "none"}, "notes_on_the_results": {"notes": ["The plasma frequency is 2.90 eV in the ab plane and 4.50 along c, with a root mean square of 3.52. On their own k-mesh, these sums have 0.40 states per eV and atom at the Fermi level.", "The resistivity times λ is 28.5 × 10⁻¹⁶ Ω m² in the ab plane and 13.6 along c, with a harmonic mean of 20.9."]}, "run_times": {"this_property": ["r²SCAN single point with band energies (12 atoms, 196 k-points, bands at 40 k-points): 30 s on 4 vCPUs (Intel Xeon).", "r²SCAN single point with band energies, 9 runs (12 atoms, 196 k-points): from 9 s (bands at 98 k-points) to 35 s (bands at 897 k-points) on 16 vCPUs (AMD EPYC), summing to 3.5 min.", "BoltzTraP2, band interpolation and Boltzmann transport, 5 runs (12 atoms, 4 bands): from 3 s (40 irreducible k-points) to 17 s (1,794 irreducible k-points) on 4 vCPUs (AMD EPYC), summing to 32 s.", "Together these used 60 vCPU-minutes."]}}